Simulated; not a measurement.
{"step": "HCOOH* → HCOO* + H*", "face": "Rh(100)", "about": "Part of a network of reactions for the thermal atomic layer deposition of Rh on itself. The slab was cut from the crystal at rev-vdW-DF2's lattice (a = 3.811 Å), and is 7.6 Å thick, with its lowest 60% of atoms held. In rev-vdW-DF2 its surface energy is 14% above that of the lowest face that was tried, (111). In rev-vdW-DF2's tests of this slab with Cl, CO and an adatom, a finer k-mesh than the energies' moved an energy of adsorption by up to 0.01 eV (0.6%), a wider cell (where the site was the same) by 0.007 eV (0.4%), and more held layers by 0.02 eV (1.1%), where the percentages are of those energies' mean size.", "method": "Plane-wave PAW DFT in our DFT code. rev-vdW-DF2 made the structures and vibrations, from starts that learned potentials proposed, and r²SCAN+rVV10, optB88-vdW and RPBE are single points on those structures. optB88-vdW is close kin to rev-vdW-DF2, so their agreement shows little, and RPBE has no dispersion, so it binds large fragments too weakly. A star marks what is adsorbed. Each fragment is alone in its cell on a clean face, where a film that grows is crowded and rough. Energies are electronic, with no zero-point energy unless they say so. The slab is Rh80, with its lowest 48 atoms held, in a cell of 1.16 nm² by 25 Å, with a dipole correction. Its k-mesh is 2×2 shifted for structures and 3×3 for energies, which are extrapolated from a Gaussian smearing of 0.2 eV. Each energy had a search for lower electronic states. rev-vdW-DF2's also tested for a magnet, and the other methods have spin only where it found one. Wavenumbers are with the slab held still, so by the reduced mass the stretch of a bond to one of its atoms is too low, by up to about half where that atom is much the lighter. Reactants and products are each at their lowest found, and apart, from runs that aren't among those timed here. Free molecules and solids were relaxed in rev-vdW-DF2 too, in cells and meshes of their own, and each method has one cutoff for them and the slab. Atoms count as bonded within 1.22 times the sum of their covalent radii plus 0.1 Å, and hollows of different stacking aren't told apart.", "search": "The learned potential PET-MAD began 18 scans and 40 guesses with the bonds half made, and refined the lowest, which it also tried at 24 other places. Another learned potential climbed from 32 copies of the lowest tops. DFT tried 3 of the lowest paths, and a lower one may exist. Moves between sites and conformers are taken to be faster than the step. One calculator jumped between all these structures, which is the likely cause of any warning on its trajectory's energy.", "known_errors": ["Against 15 barriers of small molecules on Ru, Rh, Ir and NiAl, derived from measurements (three are those of functionals that match molecular beams, one of them RPBE), the mean absolute error was 0.41 eV (46% of the mean size) in rev-vdW-DF2, 0.50 (55%) in r²SCAN+rVV10, 0.35 (39%) in optB88-vdW and 0.16 (18%) in RPBE. On average rev-vdW-DF2 put the 7 from the gas 0.56 eV (77%) too low, the 5 splittings on the surface 0.29 eV (31%) too low and the 3 recombinations 0.28 eV (22%) too high. In rev-vdW-DF2, 29 differences between them of over 0.2 eV (0.87 on average) were 58% off, and 86% had the right sign. So rev-vdW-DF2 missed our pass mark (0.2 eV and 25%, with differences under 50% off and 85% right in sign). RPBE met it. Trends between faces are barely tested. No measured case had a halogen, a precursor or a large ligand, or was on Mo or a silicide.", "A random 162 steps were searched again on PET-MAD alone, about three times as hard and from another seed. In rev-vdW-DF2 its top was over 0.1 eV lower (about 14% of a typical barrier) in 24, and that much higher in 11. Only 10 of the lower ones were converged saddles that lead to the products, and those were at most 0.5 eV lower.", "As a test of the program alone, VASP made r²SCAN+rVV10 single points on the same structures for 1099 steps of smaller fragments without spin. Its barriers differed from our DFT code's by a mean 0.004 eV (0.6% of their mean size), and by at most 0.03."], "outcome": "The top is a saddle that was converged on DFT's forces, with a negative curvature along its mode. DFT relaxations from its two sides gave the structures before and after it. Those could stop at 0.05 eV/Å, so either may be a shelf and no true minimum.", "top_above_the_reactants_eV": {"rev-vdW-DF2": 0.4, "r²SCAN+rVV10": 0.41, "optB88-vdW": 0.41, "RPBE": 0.46, "range": "0.06 eV, 14% of their mean size (0.01 eV without RPBE)"}, "top_above_the_free_molecule_eV": {"rev-vdW-DF2": -0.39, "r²SCAN+rVV10": -0.57, "optB88-vdW": -0.42, "RPBE": 0.3, "range": "0.87 eV, 207% of their mean size (0.18 eV without RPBE)", "signs": "differ, but only by RPBE's"}, "reaction_energy_eV": {"rev-vdW-DF2": -0.68, "r²SCAN+rVV10": -0.82, "optB88-vdW": -0.69, "RPBE": -0.5, "range": "0.32 eV, 48% of their mean size (0.14 eV without RPBE)", "signs": "agree"}, "rates": {"about": "By transition-state theory, at kT/h over the highest in free energy of the top and the two sides, with no tunnelling, diffusion or count of equivalent paths. Where two fragments meet, a constant is per site, and is to be multiplied by both coverages. The adsorbate's atoms vibrate harmonically on a rigid slab, with imaginary modes and those under 50 cm⁻¹ raised to that, which understates the entropy of what is loosely bound.", "°C": [200, 300, 400], "forward": {"rev-vdW-DF2_zero_point_change_to_the_top_eV": -0.21, "rev-vdW-DF2_prefactor_over_the_top_at_300_°C_per_s": "4.5e+12", "log10_rate_constant_per_s": {"rev-vdW-DF2": [10.5, 11.0, 11.3], "r²SCAN+rVV10": [10.4, 10.9, 11.2], "optB88-vdW": [10.5, 10.9, 11.2], "RPBE": [9.8, 10.4, 10.8], "range": [0.7, 0.6, 0.5], "range_without_RPBE": [0.1, 0.1, 0.1]}}, "backward": {"rev-vdW-DF2_zero_point_change_to_the_top_eV": -0.09, "rev-vdW-DF2_prefactor_over_the_top_at_300_°C_per_s": "2.0e+13", "log10_rate_constant_per_s": {"rev-vdW-DF2": [2.7, 4.7, 6.0], "r²SCAN+rVV10": [1.0, 3.2, 4.8], "optB88-vdW": [2.5, 4.5, 5.8], "RPBE": [3.9, 5.6, 6.8], "range": [2.9, 2.4, 2.0], "range_without_RPBE": [1.7, 1.5, 1.2]}}, "from_the_gas": {"about": "Of an ideal gas that is trapped at every collision, and then either leaves or takes this step, on 15 sites a nm².", "collisions_per_site_and_s_at_10_Pa": [12000.0, 11000.0, 10000.0], "log10_chance_per_collision": {"rev-vdW-DF2": [0.0, 0.0, -0.1], "r²SCAN+rVV10": [0.0, 0.0, 0.0], "optB88-vdW": [0.0, 0.0, 0.0], "RPBE": [-4.9, -4.5, -4.2], "range": [4.9, 4.5, 4.2], "range_without_RPBE": [0.0, 0.0, 0.1]}}}, "in_rev-vdW-DF2": {"apart": {"HCOOH*": "O to 1 Rh", "H*": "H to 2 Rh", "HCOO*": "O to 1 Rh (×2)"}, "along_the_path": {"before": {"eV_against_the_top_on_the_structures_mesh": -0.39, "parting_O4–H5_Å": 1.02, "bonded": "O to 1 Rh"}, "top": {"eV_against_the_top_on_the_structures_mesh": 0.0, "parting_O4–H5_Å": 1.48, "bonded": "O to 1 Rh; H to 2 Rh"}, "after": {"eV_against_the_top_on_the_structures_mesh": -0.91, "parting_O4–H5_Å": 2.82, "bonded": "O to 1 Rh; O to 2 Rh; H to 2 Rh"}}, "at_the_top": {"bonds_to_the_slab_Å": {"O1–Rh(s)": [2.07], "H5–Rh(s)": [1.86, 1.91]}, "own_bonds_Å": {"O1–C2": 1.27, "C2–H3": 1.11, "C2–O4": 1.26}, "bader_charge_e": -0.37, "bader_charges_e": {"O1": -1.09, "C2": 1.58, "H3": 0.08, "O4": -1.07, "H5": 0.13}, "work_function_eV": {"clean": 5.37, "with_it": 5.23}, "d_band_centre_of_the_bonded_atoms_when_clean_eV": -1.7, "largest_move_of_a_slab_atom_Å": 0.1, "wavenumbers_cm-1": "773i 50 69 93 212 269 331 556 649 771 965 1278 1317 1526 2906", "structure_Å": "O1 0.00 0.00 2.16; C2 -0.87 0.47 2.96; H3 -0.61 0.36 4.03; O4 -1.98 1.02 2.71; H5 -2.27 1.25 1.28; Rh(s) 0.02 -0.04 0.10; Rh(s) -2.70 -0.04 0.01; Rh(s) -2.68 2.63 0.02"}}, "notes": ["No barrier was sought between the gas and its adsorbed state."], "run_times": ["a search for a fragment's poses with the learned potential PET-MAD (85 atoms): 1,050 s on 16 vCPUs (Intel Xeon).", "a search for a step's saddles with the learned potential PET-MAD (85 atoms): 1,385 s on 16 vCPUs (Intel Xeon).", "rev-vdW-DF2 search for a saddle and its ends in our DFT code, with the learned potential PET-MAD choosing the steps, 2 runs (85 atoms): 1,373 to 1,967 s each on 16 vCPUs (Intel Xeon).", "rev-vdW-DF2 relaxation of a slab in our DFT code (80 atoms): 67 s on 16 vCPUs (Intel Xeon).", "rev-vdW-DF2 single point on a slab in our DFT code, with a search for lower electronic states, 3 runs (80 to 85 atoms): 36 to 509 s each on 16 vCPUs (AMD EPYC, Intel Xeon).", "r²SCAN+rVV10 single point on a slab in our DFT code, with a search for lower electronic states, 2 runs (80 to 85 atoms): 157 to 215 s each on 16 vCPUs (AMD EPYC).", "optB88-vdW single point on a slab in our DFT code, with a search for lower electronic states, 2 runs (80 to 85 atoms): 99 to 129 s each on 16 vCPUs (AMD EPYC, Intel Xeon).", "RPBE single point on a slab in our DFT code, with a search for lower electronic states, 2 runs (80 to 85 atoms): 57 to 153 s each on 16 vCPUs (AMD EPYC, Intel Xeon).", "searches for saddles and their ends with a learned potential, and not DFT (85 atoms): 26 s on one shared H100.", "rev-vdW-DF2 force constants of an adsorbate by finite differences in our DFT code (85 atoms): 570 s on 16 vCPUs (AMD EPYC)."]}